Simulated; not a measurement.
{"formula": "Zr12Co6In", "space_group": "Im-3", "property": "relaxed structure and formation energy", "method": {"name": "r²SCAN", "program": "dft", "known_error": "On alloys and other crystals with few anions or none in our tests, it missed measured formation enthalpies by 0.05 eV per atom and volumes by 1.5% on average. Its competing phases and elements may have used any of our builds. Put on one zero, their energies agreed within 0.13 meV per atom in nine of ten, but about one magnetic run in fifty ended in another state."}, "notes": ["A learned potential took the relaxation's first steps, and DFT finished it. No distortion of lower symmetry was looked for, except any that an order of spins or orbitals brings, so the crystal may be unstable against one.", "The hull is built from a list of measured and predicted phases of these elements, in the same method. Most of those were relaxed by a learned potential and then loosely by DFT, which in a few left the potential's cell as it was.", "In our tests the cohesive energies of 22 transition metals missed by 0.4 eV per atom on average, and a compound carries its elements' errors in proportion.", "The states at the Fermi level are averaged over about 0.1 eV.", "The formation energy is relative to ω-Zr (lower in r²SCAN than its usual form), ferromagnetic fcc Co (lower in r²SCAN than its usual form) and tetragonal In.", "Our list of phases has no other structure of this formula, so none was compared.", "r²SCAN puts the magnetic metals Cr, Fe and Co too low in energy beside many of their compounds, so one that has been made can seem unstable, most of all where that element is among its competing phases. In our tests, the formation energies of CoSb, Co₂P, Zr₂Co, HfCo₂, FeGe, FeSi and Cr₃Si lay about 0.1 to 0.2 eV per atom above measured ones, but those of Pt's alloys with Cr or Fe (CrPt₃, FePt, FePt₃ and Fe₃Pt) lay about as far below."], "structure": {"cell": {"a": 9.009}, "sites": [["Zr", "24g", 0, 0.1862, 0.3037], ["Co", "12e", 0.1376, 0, 0.5], ["In", "2a", 0, 0, 0]], "relaxed_in": "r²SCAN", "before_relaxation": {"source": "a calculated one from the Alexandria database", "space_group": "Im-3", "cell": {"a": 9.034}, "sites": [["Zr", "24g", 0, 0.1879, 0.3002], ["Co", "12e", 0.1349, 0, 0.5], ["In", "2a", 0, 0, 0]]}}, "values": {"formation_energy_eV_per_atom": -0.159, "energy_above_hull_meV_per_atom": 105, "cohesive_energy_eV_per_atom": 5.37, "band_gap_eV": 0.0, "states_at_fermi_level_per_eV_per_atom": 1.09, "unenhanced_sommerfeld_coefficient_mJ_per_K2_per_mol_of_atoms": 2.58, "density_g_per_cm3": 7.1, "volume_Å3_per_atom": 19.24, "magnetic_order": "none", "dimensions_of_bonding": 3, "is_polar": false, "nearest_neighbours_Å": {"Zr–Co": 2.38, "Zr–In": 3.21}, "neighbours": {"Zr": "4 Co (1 at 2.38, 2 at 2.74 and 1 at 3.20 Å), 1 In at 3.21 Å and 9 Zr (4 at 3.34, 1 at 3.36 and 4 at 3.38 Å)", "Co": "8 Zr (2 at 2.38, 4 at 2.74 and 2 at 3.20 Å) and 1 Co at 2.48 Å", "In": "12 Zr at 3.21 Å [icosahedron]"}, "lowest_mixture_of_other_formulas": [{"formula": "ZrCo", "space_group": "Pm-3m", "share_of_atoms": 0.632, "formation_energy_eV_per_atom": -0.318, "structure_is_from": "the Materials Project"}, {"formula": "Zr3In", "space_group": "Pm-3m", "share_of_atoms": 0.21, "formation_energy_eV_per_atom": -0.298, "structure_is_from": "the Materials Project"}, {"formula": "Zr", "share_of_atoms": 0.158}], "energy_above_that_mixture_meV_per_atom": 105}, "notes_on_the_results": {"notes": ["No lower state came from starting with parallel or opposed spins. The first, coarse run had moments, which died in the relaxation."]}, "run_times": {"relaxation_and_ground_state": ["The learned potential PET-OMat, first guess at the structure, which DFT may not use (19 atoms): 10 s on 4 vCPUs (AMD EPYC).", "r²SCAN single point, 4 runs (19 atoms): from 17 s (5×5×5 k-mesh, light settings) to 35 s (256 k-points) on 4 vCPUs (Intel Xeon), summing to 1.7 min.", "r²SCAN single point, 13 runs (spin-polarised, light settings): from 11 s (19 atoms, 5×5×5 k-mesh) to 81 s (38 atoms, 54 k-points) on 16 vCPUs (Intel Xeon), summing to 7.3 min.", "r²SCAN relaxation (19 atoms, 5×5×5 k-mesh, spin-polarised, 5 steps): 36 s on 16 vCPUs (Intel Xeon).", "r²SCAN single point with band energies (19 atoms, 5×5×5 k-mesh, bands at 59 k-points): 22 s on 16 vCPUs (Intel Xeon).", "Together these used 2.3 vCPU-hours."]}}